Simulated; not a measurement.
{"fragment": "CH2OH", "formula": "CH3O", "covered_by": "CO*, 14 in the cell, or 12.5 a nm²", "face": "Mo(110)", "about": "Part of a network of reactions for the thermal atomic layer deposition of Mo on itself. The slab was cut from the crystal at rev-vdW-DF2's lattice (a = 3.149 Å), and is 6.7 Å thick, with its lowest 50% of atoms held. In rev-vdW-DF2's tests of this slab with Cl, CO and an adatom, a finer k-mesh than the energies' moved an energy of adsorption by up to 0.03 eV (1.5%), a wider cell (where the site was the same) by 0.02 eV (0.8%), and more held layers by 0.02 eV (0.9%), where the percentages are of those energies' mean size. ", "method": "Plane-wave PAW DFT in our DFT code. rev-vdW-DF2 made the structures and vibrations, from starts that learned potentials proposed, and r²SCAN+rVV10, optB88-vdW and RPBE are single points on those structures. optB88-vdW is close kin to rev-vdW-DF2, so their agreement shows little. RPBE has no dispersion, so it binds large fragments too weakly, to the slab and to each other. A star marks what is adsorbed. Energies are electronic, with no zero-point energy unless they say so. PET-MAD ran with D3 dispersion. The slab is Mo64, with its lowest 32 atoms held, in a cell of 1.12 nm² by 25 Å, with a dipole correction. Its k-mesh is 2×2 shifted for structures and 3×3 for energies, which are extrapolated from a Gaussian smearing of 0.2 eV. Each energy had a search for lower electronic states. rev-vdW-DF2's also tested for a magnet, and the other methods have spin only where it found one. In a bond or a structure the slab's atoms are marked (s) and the layer's (l), and z is from the slab's highest atom under the layer alone. Atoms count as bonded within 1.22 times the sum of their covalent radii plus 0.1 Å, and hollows of different stacking aren't told apart. Wavenumbers are with the slab held still, so by the reduced mass the stretch of a bond to one of its atoms is too low, by up to about half where that atom is much the lighter. The layer is held still too, so the stretch of a heavy atom's bond to one of its light atoms can be several times too low. The layer's copies are spectators, and whatever the equation names is added to them. Every structure has that same count, which stay whole on the slab but are arranged anew, and its energy is taken against the layer alone, as its own search arranged it, which needn't be the lowest way. What is added can squeeze the spectators into the rest of a small cell, which can cost more than on a wide face at this coverage. Only a metal atom that is added, bare or in a complex, may bond to spectators, and not if one of its ligands is their like. Any other bond to one counts as another species, and so as another step. Whether such a layer would form, or last at a process's temperature, isn't tested here.", "the_layer_alone_in_rev-vdW-DF2": {"copies_by_their_bonds": {"C to 1 Mo": 6, "C to 2 Mo": 4, "C to 3 Mo": 4}}, "known_errors": ["Against 9 binding energies of H, O and small molecules on Ru, Rh and Ir, derived from measurements, the mean absolute error was 0.33 eV (29% of the mean size) in rev-vdW-DF2, 0.49 (43%) in r²SCAN+rVV10, 0.33 (29%) in optB88-vdW and 0.29 (25%) in RPBE. In rev-vdW-DF2, all of them were too strong. RPBE's error is mostly that of NH₃ and two alkanes, which it binds too weakly or not at all. In rev-vdW-DF2, 7 differences between them of over 0.2 eV (0.61 on average) were 25% off, and 100% had the right sign. So rev-vdW-DF2 missed our pass mark (0.2 eV and 25%, with differences under 50% off and 85% right in sign). Trends between faces are barely tested. No measured case had a halogen, a precursor or a large ligand, or was on Mo or a compound.", "That check is of clean faces. Among spectators only two values were checked, water's binding among O on Ru and CO's barrier to burning among O on Rh (with 0.44 of a layer, against the measured 0.5), and the mean absolute error was 0.18 eV (20% of the mean size) in rev-vdW-DF2, 0.33 (37%) in r²SCAN+rVV10, 0.18 (21%) in optB88-vdW and 0.27 (30%) in RPBE. These are too few for a pass.", "A lower arrangement may exist. A fragment that is no step's reactant has seldom had such a start.", "Of 161 random states and tops on covered faces, a search twice as long from another seed found one lower by over 0.1 eV for 29 (18%), by 1.12 eV at most, and only a higher one for 25. It found one for 1 of the 2 that had none.", "In 14 random cases with no spin in the narrower cells, VASP's r²SCAN+rVV10 gave the saddles' heights over their two ends within 0.008 eV of this program's on average (1.0% of their mean size), and 0.04 eV at worst."], "search": "The learned potential PET-MAD relaxed 72 starts, and then 32 changes to the lowest. Some were set aside, as it bonded to a spectator (22 starts); two spectators came within bonding distance (1 start). Another learned potential relaxed the lowest again. DFT relaxed 5 of the proposed structures.", "reaction": "CH4(g) + H2O(g) → CH2OH* + 1.5 H2(g)", "its_energy_eV": {"covered": {"rev-vdW-DF2": 1.49, "r²SCAN+rVV10": 1.21, "optB88-vdW": 1.7, "RPBE": 3.34, "range": "2.13 eV, 110% of their mean size (0.49 eV without RPBE)", "signs": "agree"}, "clean": {"rev-vdW-DF2": 0.48, "r²SCAN+rVV10": 0.46, "optB88-vdW": 0.48, "RPBE": 1.33}}, "rise_from_the_clean_face_eV": {"rev-vdW-DF2": 1.02, "r²SCAN+rVV10": 0.75, "optB88-vdW": 1.22, "RPBE": 2.01, "range": "1.26 eV, 101% of their mean size (0.47 eV without RPBE)", "signs": "agree"}, "in_rev-vdW-DF2": {"bonded": "C to 2 Mo; H to 1 Mo; O to 1 Mo", "bonded_on_the_clean_face": "C to 2 Mo; O to 1 Mo", "bonds_to_the_slab_Å": {"C1–Mo(s)": [2.33, 2.38], "H3–Mo(s)": [2.04], "O4–Mo(s)": [2.21]}, "own_bonds_Å": {"C1–H2": 1.1, "C1–H3": 1.12, "C1–O4": 1.45, "O4–H5": 0.99}, "bader_charge_e": -0.31, "bader_charges_e": {"C1": 0.04, "H2": 0.12, "H3": 0.01, "O4": -1.08, "H5": 0.61}, "work_function_eV": {"the_layer_alone": 6.69, "with_it": 6.71}, "wavenumbers_cm-1": "200 265 346 407 429 650 703 907 1126 1173 1283 1419 2732 2982 3327", "to_the_nearest_spectators_Å": ["H5–O(l) 1.87", "H3–C(l) 2.14", "H2–O(l) 2.34"], "structure_Å": "C1 0.00 0.00 1.76; H2 0.37 0.57 2.63; H3 0.65 -0.91 1.84; O4 -1.37 -0.42 2.00; H5 -1.43 -1.12 2.71; Mo(s) 0.96 -0.99 -0.17; Mo(s) 0.02 1.53 0.01; Mo(s) -1.79 -0.96 -0.10; O(l) -1.97 -2.90 2.76; C(l) 0.89 -3.03 1.62; O(l) 1.87 2.35 2.83"}, "run_times": ["a search for a fragment's layers with the learned potential PET-MAD (104 atoms): 2,762 s on 16 vCPUs (AMD EPYC).", "anneals by molecular dynamics, and relaxations with a learned potential, and not DFT (92 atoms): 118 s on one shared H100.", "relaxations with a learned potential, and not DFT, 2 runs (92 to 97 atoms): 1 to 2 s each on one shared H100.", "rev-vdW-DF2 relaxation of a slab in our DFT code, 9 runs (92 to 97 atoms): 68 to 380 s each on 16 vCPUs (AMD EPYC, Intel Xeon).", "rev-vdW-DF2 single point on a slab in our DFT code, with a search for lower electronic states, 4 runs (92 to 97 atoms): 38 to 387 s each on 16 vCPUs (AMD EPYC, Intel Xeon).", "a search for a fragment's poses with the learned potential PET-MAD (69 atoms): 102 s on 16 vCPUs (AMD EPYC).", "a search for a fragment's poses among spectators with the learned potential PET-MAD (97 atoms): 610 s on 16 vCPUs (Intel Xeon).", "r²SCAN+rVV10 single point on a slab in our DFT code, with a search for lower electronic states, 2 runs (92 to 97 atoms): 168 to 406 s each on 16 vCPUs (AMD EPYC, Intel Xeon).", "optB88-vdW single point on a slab in our DFT code, with a search for lower electronic states, 2 runs (92 to 97 atoms): 75 to 78 s each on 16 vCPUs (AMD EPYC).", "RPBE single point on a slab in our DFT code, with a search for lower electronic states, 2 runs (92 to 97 atoms): 50 to 57 s each on 16 vCPUs (AMD EPYC).", "rev-vdW-DF2 force constants of an adsorbate by finite differences in our DFT code (97 atoms): 721 s on 16 vCPUs (AMD EPYC)."]}